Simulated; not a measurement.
{"formula": "CaWO4", "space_group": "I4_1/a", "property": "effective masses", "method": {"name": "r²SCAN without spin–orbit coupling or phonons, as the bare bands' conductivity masses, averaged over each edge's carriers at 300 K", "program": "The DFT code and BoltzTraP2 26.3.1"}, "notes": ["A carrier's mass is the harmonic mean over directions.", "The distance to the next band is the least at one k-point, among the states within 0.1 eV of the edge.", "Spin–orbit coupling on its heavy atoms can change the masses markedly.", "The remaining notes are on the crystal's structure and ground state.", "In a wide-gap oxide of Ti, V, Nb, Ta, Mo or W, the gap in r²SCAN is typically 0 to 15% below the measured edge of absorption, by our tests."], "caution": "Some of these results are doubtful; see the notes after them.", "structure": {"origin_choice": 2, "cell": {"a": 5.241, "c": 11.345}, "sites": [["Ca", "4a", 0, 0.25, 0.125], ["W", "4b", 0, 0.25, 0.625], ["O", "16f", 0.1539, 0.0086, 0.7109]], "relaxed_in": "r²SCAN", "starting_structure": "a measured one from the Crystallography Open Database"}, "values": {"electron_mass_mₑ": 3.7, "electron_masses_by_direction_mₑ": {"in the ab plane": 3.1, "along c": 6.3}, "electron_density_of_states_mass_mₑ": 3.7, "effective_density_of_conduction_states_at_300_K_per_cm3": 1.8e+20, "conduction_bottom_at": "Γ", "distance_to_the_next_conduction_band_eV": 0.16, "hole_mass_mₑ": 3.2, "hole_masses_by_direction_mₑ": {"in the ab plane": 2.3, "along c": 19}, "hole_density_of_states_mass_mₑ": 6.4, "effective_density_of_valence_states_at_300_K_per_cm3": 4.1e+20, "valence_top_at": "Γ", "distance_to_the_next_valence_band_eV": 0.0}, "ground_state": {"method": "r²SCAN", "program": "dft", "energy_above_hull_meV_per_atom": 0, "magnetic_order": "none"}, "notes_on_the_results": {"notes": ["Two bands meet at the valence top.", "The remaining notes are on the crystal's structure and ground state.", "An estimate puts this formula's other structure higher. It rests on a stored DFT result in the DFT code's r²SCAN+rVV10, shifted by a fit to the scale of the DFT code's r²SCAN. Only the shift depends on a structure that a learned potential relaxed."], "on_the_method": {"known_error": "We have no test on bands as narrow as its electrons' and holes', whose masses depend strongly on the functional, and whose real carriers often hop as small polarons."}}, "run_times": {"this_property": ["r²SCAN single point with band energies (12 atoms, 75 k-points, bands at 67 k-points): 8 s on 4 vCPUs (AMD EPYC).", "r²SCAN single point with band energies, 4 runs (12 atoms, 75 k-points): from 6 s to 13 s (both of those: bands at 320 k-points) on 16 vCPUs, summing to 37 s.", "BoltzTraP2, band interpolation and Boltzmann transport (12 atoms, 9 bands, 578 irreducible k-points): 10 s on 4 vCPUs (AMD EPYC).", "Together these used 11 vCPU-minutes."]}}